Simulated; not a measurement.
{"formula": "Mn2Mo3O8", "space_group": "P6_3mc", "property": "relaxed structure and ground state", "method": {"name": "r²SCAN+rVV10", "program": "dft", "in_general": "The crystal is relaxed with density functional theory in a plane-wave PAW code, using r²SCAN+rVV10, with spin. That is r²SCAN, a meta-GGA functional, with the nonlocal rVV10 term for dispersion forces. DFT starts from a learned potential's guess (PET-MAD or PET-OMat) where that lies near the starting structure, and from the starting structure too where the guess goes far. A few collinear magnetic orders are tried wherever a moment survives, and the relaxation keeps the starting symmetry unless such an order lowers it. All this is at 0 K, for perfectly ordered crystals, without zero-point energy, spin–orbit coupling or a Hubbard U."}, "structure": {"cell": {"a": 5.769, "c": 10.173}, "sites": [["Mn", "2b", "1/3", "2/3", 0], ["Mn", "2b", "1/3", "2/3", 0.437], ["Mo", "6c", 0.1453, 0.8547, 0.7021], ["O", "2a", 0, 0, 0.0625], ["O", "2b", "1/3", "2/3", 0.8037], ["O", "6c", 0.1644, 0.8356, 0.3187], ["O", "6c", 0.4883, 0.5117, 0.591]], "relaxed_in": "r²SCAN+rVV10", "starting_structure": "a measured one from the Crystallography Open Database", "before_relaxation": {"space_group": "P6_3mc", "cell": {"a": 5.8, "c": 10.242}, "sites": [["Mn", "2b", "1/3", "2/3", 0], ["Mn", "2b", "1/3", "2/3", 0.4382], ["Mo", "6c", 0.1459, 0.8541, 0.702], ["O", "2a", 0, 0, 0.0642], ["O", "2b", "1/3", "2/3", 0.8036], ["O", "6c", 0.1646, 0.8354, 0.3166], ["O", "6c", 0.4874, 0.5126, 0.5918]]}}, "values": {"volume_Å3_per_atom": 11.28, "density_g_per_cm3": 5.95, "formation_energy_eV_per_atom": -2.142, "cohesive_energy_eV_per_atom": 5.81, "band_gap_eV": 1.03, "least_direct_gap_eV": 1.1, "magnetic_order": "ferrimagnetic", "net_spin_moment_μB_per_formula_unit": 0.0, "largest_atomic_spin_moment_μB": 4.04}, "measured": ["Measured at an unlisted temperature: a = 5.800 Å and c = 10.242 Å (Abe et al., Journal of Solid State Chemistry, 2009; COD 1563739). The relaxed volume is 1.7% smaller. In the measured cell, the relaxed fractional coordinates put every atom within 0.03 Å of its measured place."], "notes_on_the_results": {"notes": ["Relaxed Mn₂Mo₃O₈: space group P6_3mc, 26 atoms in the primitive cell, 11.28 Å³ per atom, 5.95 g/cm³", "Neighbours: Mn1 has 4 O (1 at 2.00 and 3 at 2.01 Å) [MnO₄ tetrahedron, angles 100 to 117°]. Mn2 has 6 O (3 at 2.07 and 3 at 2.20 Å) [MnO₆ octahedron, angles 75 to 97°]. Mo has 6 O at 1.96 to 2.14 Å and 2 Mo at 2.52 Å [MoO₆ octahedron, angles 78 to 101°]. O1 has 3 Mo at 2.03 Å. O2 has 1 Mn at 2.00 Å and 3 Mo at 2.14 Å. O3 has 2 Mo at 1.96 Å and 1 Mn at 2.07 Å. O4 has 2 Mn at 2.01 and 2.20 Å and 2 Mo at 2.07 Å. The shortest Mn–Mo distance is 3.29 Å and Mn–Mn 3.39 Å.", "DFT ends in this structure from the starting structure. From a learned potential's guess it ends with 20 of the 26 atoms over 0.15 Å from their places here, by up to 0.50 Å for O, in a cell that is strained by up to 5%, and with other spins. That is 1607 meV higher for all 26 atoms together, though on another k-mesh.", "Formation energy: −2.142 eV per atom, from antiferromagnetic δ-Mn (space group Im-3m, lower in r²SCAN+rVV10 than its usual form), bcc Mo (space group Im-3m) and O₂ molecules.", "Magnetism: ferrimagnetic, with no net moment. Spins are opposed in all of the Mn1–Mn2 pairs at 3.39 Å and in all at 4.45 Å. The moments within atomic spheres, whose radii are about 0.4 of each atom's shortest bond and so grow with it, are Mn1 3.90, Mn2 −4.04, O2 0.03 μB.", "This is the lowest state found from 11 collinear starts. On the structure relaxed from parallel spins, rougher runs with fewer k-points give the states these energies in meV per Mn, by the share of pairs that are opposed: this order (all of Mn1–Mn2 at 3.40 Å, all at 4.43 Å and none of Mn1–Mn1 at 6.08 Å), −19.6; all of Mn1–Mn2 at 3.40 Å, none at 4.43 Å and all of Mn1–Mn1 at 6.08 Å, −18.1; 2/3 of Mn1–Mn2 at 3.40 Å, all at 4.43 Å and 1/3 of Mn1–Mn1 at 6.08 Å, −15.5; parallel, 0. With each relaxed and with the full k-points, this state lies 21 meV per Mn below parallel spins. The list leaves out further states, from −15.4 up.", "Band gap (r²SCAN+rVV10): 1.03 eV, from the top of the valence bands at M in the spin of the negative moments to the bottom of the conduction bands at a point near k = (0.45, 0, 0) in the other. At their nearest, the two edges' k-points lie 0.06 Å⁻¹ apart. The least direct gap within one spin is 1.10 eV, at M. Here k is in the reciprocal axes of the conventional cell."]}, "run_times": {"this_calculation": ["r²SCAN+rVV10 single point, 11 runs (26 atoms, spin-polarised): from 15 s (32 k-points, light settings) to 30 s (48 k-points, light settings) on 4 vCPUs, summing to 4.4 min.", "r²SCAN+rVV10 single point, 48 runs (spin-polarised): from 7 s (26 atoms, 48 k-points, light settings) to 1.8 min (52 atoms, 54 k-points, light settings) on 16 vCPUs, summing to 19 min.", "r²SCAN+rVV10 relaxation, 9 runs (spin-polarised): from 11 s (26 atoms, 48 k-points, 3 steps) to 1.8 min (52 atoms, 36 k-points, 14 steps) on 16 vCPUs, summing to 6.6 min.", "r²SCAN+rVV10 single point with band energies, 2 runs (26 atoms, 196 k-points, spin-polarised): 25 s (bands at 17 k-points) and 2.0 min (bands at 40 k-points) on 16 vCPUs.", "Together these used 7.9 vCPU-hours."]}}